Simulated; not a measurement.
{"series": "Capture at the levels of Be_Al–Ca_Al in wurtzite AlN", "what_changes": "the charge", "about": "These values are gathered from the members' own records, and the series may have further members that aren't given here. A pair of members is compared in the methods that have both. The methods disagree on it if two put it in opposite orders, each by more than any stated margin, and it's otherwise too close to tell if one is within that margin. Signs are counted likewise. A percentage is null where the mean size is within the margin. Agreement between methods doesn't show that they're right.", "quantities": [{"quantity": "the level above the valence band, in eV", "methods_and_checks": ["DFT, in supercells of 120 to 224 sites, with the screened hybrid HSE06, r²SCAN with 1/ε∞ of exact exchange (DD-r²SCAN), the middle-range hybrid HISS and plain r²SCAN. Each has its own band edges and its own curves, along the line between the two charges' minima. A small v is a vacancy. HSE06's levels passed their lab check, missing 55 measured ones, mostly in Si, Ge and GaN, by 0.13 eV on average (10% of the gap), while HISS's and r²SCAN's failed it. HSE06's differences within a host missed by 0.14 eV, nearly their own mean size, its only three in oxides were about 0.4 eV too shallow, and no gate oxide or silicon nitride was checked."], "members": [{"member": "(+2/+1)", "note": "Its own record has further notes. The search for starts, in HSE06 or r²SCAN, met a state well under its own lowest Be_Al–Ca_Al(+2), at this charge or another, in which the host had rearranged further or another defect had formed. That state wasn't taken as a start.", "HSE06": 0.11, "DD-r²SCAN": 0.64, "HISS": 0.55}, {"member": "(0/-1)", "note": "Its own record has further notes.", "HSE06": 1.09, "DD-r²SCAN": 1.3, "HISS": 1.4, "r²SCAN": 0.3}, {"member": "(-1/-2)", "note": "Its own record has further notes.", "HSE06": 2.13, "DD-r²SCAN": 2.69, "HISS": 2.61, "r²SCAN": 1.66}], "agreement": {"margin": 0.03, "all methods": {"on_each_member's_sign": {"agree": 3, "disagree": 0}, "on_each_pair's_order": {"agree": 3, "disagree": 0}}, "DD-r²SCAN against HSE06": {"on_each_member's_sign": {"agree": 3, "disagree": 0}, "on_each_pair's_order": {"agree": 3, "disagree": 0}, "mean_difference": 0.433, "mean_absolute_difference_as_percent_of_the_mean_size": 39.0, "mean_absolute_difference_in_changes_between_members_as_percent_of_their_mean_size": 17.3}, "HISS against HSE06": {"on_each_member's_sign": {"agree": 3, "disagree": 0}, "on_each_pair's_order": {"agree": 3, "disagree": 0}, "mean_difference": 0.41, "mean_absolute_difference_as_percent_of_the_mean_size": 36.9, "mean_absolute_difference_in_changes_between_members_as_percent_of_their_mean_size": 8.4}, "r²SCAN against HSE06": {"on_each_member's_sign": {"disagree": 0}, "on_each_pair's_order": {"disagree": 0}, "mean_difference": -0.63, "mean_absolute_difference_as_percent_of_the_mean_size": 39.1, "mean_absolute_difference_in_changes_between_members_as_percent_of_their_mean_size": 30.8}}}, {"quantity": "the mean of the two charges' relaxation energies, in eV", "methods_and_checks": ["DFT, in supercells of 120 to 224 sites, with the screened hybrid HSE06, r²SCAN with 1/ε∞ of exact exchange (DD-r²SCAN), the middle-range hybrid HISS and plain r²SCAN. Each has its own band edges and its own curves, along the line between the two charges' minima. A small v is a vacancy. These missed their lab check: 20 in HSE06, mostly in GaN, were too large by 0.17 eV on average (53% of their mean), as an offset and not a factor, though changes within a host were good to 28%."], "members": [{"member": "(+2/+1)", "note": "Its own record has further notes.", "DD-r²SCAN": 0.8, "HISS": 0.93}, {"member": "(0/-1)", "note": "Its own record has further notes.", "HSE06": 2.54, "DD-r²SCAN": 2.74, "HISS": 3.05, "r²SCAN": 2.05}, {"member": "(-1/-2)", "note": "Its own record has further notes.", "HSE06": 0.82, "DD-r²SCAN": 0.88, "r²SCAN": 0.72}]}, {"quantity": "the classical barrier to capturing an electron, in eV, where the level is in the gap and the curves give one under 2.5", "methods_and_checks": ["DFT, in supercells of 120 to 224 sites, with the screened hybrid HSE06, r²SCAN with 1/ε∞ of exact exchange (DD-r²SCAN), the middle-range hybrid HISS and plain r²SCAN. Each has its own band edges and its own curves, along the line between the two charges' minima. A small v is a vacancy. These missed their lab check: half of 16 in HSE06 were 0.12 to 2.3 eV where the measured activation energy is under 0.09, so a high one doesn't show that the real capture is slow."], "members": [{"member": "(+2/+1)", "note": "Its own record has further notes. HSE06's is over 2.5."}, {"member": "(0/-1)", "note": "Its own record has further notes. In HSE06, DD-r²SCAN and r²SCAN the carrier moves to other atoms on the way to the conduction band, and the curves follow it."}, {"member": "(-1/-2)", "note": "Its own record has further notes."}]}, {"quantity": "the classical barrier to capturing a hole, in eV, where the level is in the gap and the curves give one under 2.5", "methods_and_checks": ["DFT, in supercells of 120 to 224 sites, with the screened hybrid HSE06, r²SCAN with 1/ε∞ of exact exchange (DD-r²SCAN), the middle-range hybrid HISS and plain r²SCAN. Each has its own band edges and its own curves, along the line between the two charges' minima. A small v is a vacancy. These missed their lab check: half of 16 in HSE06 were 0.12 to 2.3 eV where the measured activation energy is under 0.09, so a high one doesn't show that the real capture is slow."], "members": [{"member": "(+2/+1)", "note": "Its own record has further notes. DD-r²SCAN's rests on an extended curve.", "DD-r²SCAN": 0.01, "HISS": 0.04}, {"member": "(0/-1)", "note": "Its own record has further notes.", "HSE06": 0.09, "DD-r²SCAN": 0.05, "r²SCAN": 0.09}, {"member": "(-1/-2)", "note": "Its own record has further notes. HSE06's, DD-r²SCAN's, HISS's and r²SCAN's rest on an extended curve."}]}]}